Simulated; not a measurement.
{"formula": "AgGe2O2(AsO4)", "space_group": "C2/c", "property": "band gap under pressure", "method": {"name": "r²SCAN, from cells of slightly less and more volume with the shape and atoms relaxed, at 0 K", "program": "dft", "known_error": "In our tests of r²SCAN on nine mostly stiff crystals without moments, the gap's dE/d ln V was on average 1.0 eV from the measured one and its dE/dP 7 meV per GPa, though a soft crystal's error per GPa can be many times that."}, "notes": ["The remaining notes are on the crystal's structure and ground state.", "r²SCAN puts Cu's and Ag's filled d levels too high, so such a compound's gap is typically 0.8 to 1.5 eV too narrow, and can close."], "caution": "Some of these results are doubtful; see the notes after them.", "values": {"gap_slope_with_pressure_meV_per_GPa": 38.4, "gap_slope_with_log_volume_eV": -2.2, "least_direct_gap_slope_with_log_volume_eV": -0.16, "hydrostatic_bulk_modulus_GPa": 57.3}, "structure": {"cell": {"a": 10.476, "b": 9.503, "c": 5.582, "beta": 105.83}, "sites": [["Ag", "4e", 0, 0.0803, 0.25], ["Ge", "8f", 0.2265, 0.3995, 0.2216], ["As", "4e", 0, 0.717, 0.25], ["O", "8f", 0.1029, 0.1488, 0.6637], ["O", "8f", 0.1232, 0.2603, 0.103], ["O", "8f", 0.1986, 0.4625, 0.5013]], "relaxed_in": "r²SCAN", "starting_structure": "a calculated one from the Alexandria database"}, "ground_state": {"method": "r²SCAN", "program": "dft", "energy_above_hull_meV_per_atom": 129, "band_gap_eV": 2.67, "magnetic_order": "none"}, "notes_on_the_results": {"notes": ["With 2% less and more volume (steps of 0.02 in ln V), and the shape and atoms relaxed, the pressure changes by +1.22 and −1.07 GPa, which is a bulk modulus of 57.3 GPa. Each 1% of volume changes a by 0.52%, b by 0.27% and c by 0.38%, and the angles too.", "The r²SCAN gap changes by +45 meV when squeezed and by −43 meV when stretched, so dE/d ln V is −2.20 eV and dE/dP is 38.4 meV per GPa.", "The least direct gap changes by +5 meV when squeezed and by −1 meV when stretched, so its dE/d ln V is −0.16 eV and its dE/dP is 2.9 meV per GPa. The two sides differ, so that slope is rough.", "A slope of under 1 eV in the volume is within the method's error, so even its sign is unsure."]}, "run_times": {"this_property": ["r²SCAN relaxation in a fixed cell, 9 runs (20 atoms, 144 k-points): from 21 s (3 steps) to 69 s (7 steps) on 16 vCPUs, summing to 5.4 min.", "r²SCAN single point with band energies, 3 runs (20 atoms, bands at 60 k-points): from 11 s (40 k-points) to 22 s (36 k-points) on 16 vCPUs (Intel Xeon), summing to 47 s.", "Together these used 99 vCPU-minutes."]}}